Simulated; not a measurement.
{"formula": "Ba3Pd4Sn2", "space_group": "C2/m", "property": "Bader charges", "method": {"name": "r²SCAN, with Bader's analysis of the density", "program": "our DFT code", "known_error": "In our tests on over 100 crystals, our DFT code's and VASP's mean charges of an element differed by 0.01 e in the median, and by about 0.3 e at most, in perchlorates, where our DFT code's match a calculation with all the electrons."}, "notes": ["Sites are numbered by element in the order of the structure's list, and are given only where an element's atoms differ by 0.05 e or more.", "A Bader charge is not an oxidation state: in a salt it's usually smaller, and in an alloy it also counts how the atoms share the space.", "Our own script averages the atoms' charges, and gives any maximum of the density on a bond between two like atoms of a non-metal or metalloid to those atoms.", "Electrons between the atoms, as in an electride, count as an atom's unless the density has a maximum there.", "The values leave out spin–orbit coupling."], "values": {"mean_charges_e": {"Ba": 1.25, "Pd": -0.86, "Sn": -0.16}, "charges_of_unlike_sites_e": {"Pd1": -0.83, "Pd2": -0.89}, "mean_basin_volumes_Å3": {"Ba": 29.3, "Pd": 28.5, "Sn": 29.1}}, "structure": {"cell": {"a": 12.624, "b": 4.66, "c": 9.423, "beta": 110.19}, "sites": [["Ba", "2a", 0, 0, 0], ["Ba", "4i", 0.3693, 0, 0.3042], ["Pd", "4i", 0.1755, 0, 0.4411], ["Pd", "4i", 0.2748, 0, 0.9356], ["Sn", "4i", 0.3522, 0, 0.7027]], "relaxed_in": "r²SCAN", "starting_structure": "a calculated one from the Alexandria database"}, "ground_state": {"method": "r²SCAN", "program": "our DFT code", "energy_above_hull_meV_per_atom": 80, "magnetic_order": "none"}, "notes_on_the_results": {"notes": ["The remaining notes are on the crystal's structure and ground state.", "Another structure of this formula, one from Alexandria in space group C2/m too but with its atoms arranged differently, lies 34 meV per atom below the crystal."]}, "run_times": {"this_property": ["Our DFT code, r²SCAN single point with Bader charges (9 atoms, 392 k-points): 17 s on 16 vCPUs (AMD EPYC)."]}}